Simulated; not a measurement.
{"formula": "Y2Mg2Fe", "space_group": "I4/mmm", "property": "electric field gradients and quadrupole couplings", "method": {"name": "r²SCAN", "program": "dft", "known_error": "In our tests on 74 crystals, none a known magnet or with a U, 83 quadrupole couplings lay typically 10% from the measured ones, but small ones can be far off, and in four salts with nearly degenerate d orbitals Fe's Mössbauer splittings were mostly 1.6 to 3 times too large."}, "notes": ["The gradients are for atoms at rest. Vzz is the tensor's principal value of largest size. A coupling is the size of eQVzz/h, for the isotope's tabulated quadrupole moment Q (Stone, IAEA, INDC(NDS)-0833, 2021).", "The gradients are those of the magnetic state, whose order, uneven filling of the orbitals or slight distortion can give a site a gradient or an asymmetry that the structure's symmetry forbids. Where it makes a site's atoms differ, the largest is given. An NQR line leaves out the hyperfine field of that order, which would split it.", "The remaining notes are on the crystal's structure and ground state.", "r²SCAN puts the magnetic metals Cr, Fe and Co too low in energy beside many of their compounds, so one that has been made can seem unstable, most of all where that element is among its competing phases.", "r²SCAN can give a metal moments that are too large, or that the real one lacks, and can choose the wrong order."], "caution": "Some of these results are doubtful; see the notes after them.", "structure": {"cell": {"a": 3.452, "c": 20.279}, "sites": [["Y", "4e", 0, 0, 0.4148], ["Mg", "4e", 0, 0, 0.2034], ["Fe", "2a", 0, 0, 0]], "relaxed_in": "r²SCAN", "starting_structure": "a guess, made by putting other elements into a known structure and scaling its cell"}, "values": {"sites": {"Y": {"Vzz_1e21_V_per_m2": 0.56, "asymmetry": 0.0}, "Mg": {"Vzz_1e21_V_per_m2": -0.36, "asymmetry": 0.0, "Vzz_axis": "along c", "isotope": "25Mg", "quadrupole_coupling_size_MHz": 1.75, "highest_NQR_line_MHz": 0.524}, "Fe": {"Vzz_1e21_V_per_m2": -7.06, "asymmetry": 0.0}}}, "ground_state": {"method": "r²SCAN", "program": "dft", "energy_above_hull_meV_per_atom": 112, "magnetic_order": "antiferromagnetic"}, "notes_on_the_results": {"notes": ["At Y and Fe, a coarser mesh of k-points may change the gradient by up to a quarter, or by 0.04 × 10²¹ V/m² where it is small."]}, "run_times": {"this_property": ["r²SCAN single point with electric field gradients, 2 runs (10 atoms, spin-polarised): 8.5 min (784 k-points) and 17 min (1,734 k-points) on 16 vCPUs (Intel Xeon)."]}}